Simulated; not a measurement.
{"formula": "Li3Sc2USe6", "space_group": "C2/m", "property": "orbital make-up of the electronic states", "method": {"name": "r²SCAN, with Löwdin's projections of the states", "program": "our DFT code", "known_error": "In our tests on 61 crystals, our DFT code and VASP agreed within 0.05 eV on a centre and 1 point on a share nine times in ten, but another choice of orbitals often changes a share by 10 to 60% of itself, and typically moves a centre by 0.1 eV, or by 0.3 for an early metal's d and 0.7 for a metal's p."}, "notes": ["Our DFT code projects the states on free atoms' orbitals, made orthogonal by Löwdin's method, and our own script averages over energy, so counts and shares are approximate.", "A shell's centre is the mean energy of the middle 80% of its filled states, over all its element's atoms, and its marks are the means around their 10% and 90% points. Its count includes its share of the bonds, so a formally empty shell has one too.", "In reality the 5f states of U are much changed by spin–orbit coupling and by correlation, which are left out, so their figures are only a rough guide.", "The shares of the highest filled and the lowest empty state are means over any states that are degenerate with them. Those within 0.3 eV can differ, since a flatter band nearby can outweigh that state.", "The rest of the states lies in shells that aren't named, such as most elements' outer s, or in no orbital, as between the atoms. Most metals' empty p shells aren't projected on, so their neighbours' counts and shares take in part of that weight.", "The d shells of Sc and U are wide enough to take in part of the neighbours' states, so their weight in the filled states can be too high.", "These states are calculated without spin–orbit coupling, which would split Se 4p.", "The remaining notes are on the crystal's structure and ground state.", "A partly filled 5f shell has several states in r²SCAN, and a calculation can end in one that is up to 0.1 eV per atom above the lowest, with another gap and another ranking of the magnetic orders.", "The ground state's moments on uranium are the spins alone, without the orbital moments that spin–orbit coupling brings. The real moments on uranium, and their order, may be quite different, or they may vanish.", "r²SCAN puts the filled 5f levels of uranium too high and the empty ones too low, so the real gap may be much wider than r²SCAN's.", "The ground state's band edges weren't searched for again with spin–orbit coupling, so its gap with that may be too wide. The ground state's two gaps alone don't show whether spin–orbit coupling has inverted the bands.", "r²SCAN can choose the wrong magnetic order, or give one to a crystal that really has none."], "caution": "The crystal's structure or ground state is in some doubt; see the notes after the results.", "values": {"filled_shells": {"Sc 3d": {"electrons_per_atom": 1.6, "centre_eV": null, "lower_mark_eV": null, "upper_mark_eV": -1.8}, "U 6d": {"electrons_per_atom": 2.1, "centre_eV": null, "lower_mark_eV": null, "upper_mark_eV": -2.8}, "U 5f": {"electrons_per_atom": 3.2, "centre_eV": -0.31, "lower_mark_eV": -2.6, "upper_mark_eV": 0.0}, "Se 4p": {"electrons_per_atom": 4.8, "centre_eV": -3.49, "lower_mark_eV": -4.9, "upper_mark_eV": -2.3}}, "shares_within_0.3_eV_of_the_valence_band_top_percent": {"U 5f": 86, "Sc 3d": 7, "Se 4p": 5, "the rest": 1}, "shares_within_0.3_eV_of_the_conduction_band_bottom_percent": {"Sc 3d": 61, "U 6d": 20, "Se 4p": 8, "U 5f": 4, "the rest": 7}, "shares_of_the_highest_filled_state_percent": {"U 5f": 87, "Se 4p": 9, "Sc 3d": 3, "the rest": 1}, "shares_of_the_lowest_empty_state_percent": {"Sc 3d": 63, "U 6d": 23, "Se 4p": 6, "the rest": 8}}, "structure": {"cell": {"a": 6.874, "b": 11.922, "c": 6.848, "beta": 109.55}, "sites": [["Li", "2a", 0, 0, 0], ["Li", "4g", 0, 0.3315, 0], ["Sc", "4h", 0, 0.1668, 0.5], ["U", "2d", 0, 0.5, 0.5], ["Se", "4i", 0.2306, 0, 0.7483], ["Se", "8j", 0.242, 0.1761, 0.2544]], "relaxed_in": "r²SCAN", "starting_structure": "a calculated one from the Alexandria database"}, "ground_state": {"method": "r²SCAN", "program": "our DFT code", "energy_above_hull_meV_per_atom": 21, "magnetic_order": "antiferromagnetic", "kind_of_order_is_decided_in_this_method": false}, "notes_on_the_results": {"notes": ["Part of Sc 3d lies far down, among the s bands, which pull its lower mark down to −8.9 eV, and can pull its centre too, which comes out at −3.56 eV, so neither is given as a value.", "Part of U 6d lies far down, among the s bands, which pull its lower mark down to −13.6 eV, and can pull its centre too, which comes out at −5.20 eV, so neither is given as a value.", "Energies are from the valence-band top, and states are counted down to −12 eV, or −17 for Sc 3d, U 6d and Se 4p. A shell may have gaps between its marks, so its centre is a mean and needn't be a level. Weight in a distant band can pull a mark far out, and the centre too.", "The remaining notes are on the crystal's structure and ground state.", "The magnetic order is undecided, since the lowest states are too close to rank with confidence.", "The gap depends on the order: in r²SCAN and on the same k-points, another state, with a net moment of 3.0 μB per formula unit, has no gap."]}, "run_times": {"this_property": ["Our DFT code, r²SCAN single point with density of states, with its SCF unconverged (24 atoms, 75 k-points, 360-point k-mesh for the density of states, spin-polarised): 13 min on 16 vCPUs (Intel Xeon).", "Our DFT code, r²SCAN single point with density of states (24 atoms, 75 k-points, 360-point k-mesh for the density of states, spin-polarised): 15 min on 32 vCPUs (Intel Xeon).", "Together these used 12 vCPU-hours."]}}